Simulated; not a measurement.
{"formula": "MoNi4", "space_group": "I4/m", "property": "optical response and colour of a metal", "method": {"name": "r²SCAN", "program": "dft", "known_error": "In our tests on 21 metals, its reflectance near 633 nm missed the measured one by 4 percentage points in the median, but by 19 to 28 in copper, TiN and AuAl₂, and in an earlier test by 38 in VN."}, "notes": ["The spectrum is that of independent particles, without local fields or spin–orbit coupling. The free electrons' damping isn't calculated, but taken as 0.1 eV. The transitions between bands are smeared by 0.1 eV, and their lifetimes, which would smooth peaks and dips, are left out.", "A reflectance is a flat surface's at normal incidence, and the colour is that of its mirror reflection in daylight. They and ε are means over polarisations. The film is free-standing and has that mean ε, and the sunlight is AM1.5G. The sphere is far smaller than the wavelength, and a value for a range is a mean over photon energy.", "The lowest plasmon is taken as the first energy at which ε₁ rises through zero with an ε₂ under 2, or under 5 if that zero is sharp. The strongest peak of energy loss can lie far higher. Over 8 eV ε₁ often grazes zero, so the plasmon can be many eV wide, and another zero could have counted. Its energy hasn't been tested against measurement."], "values": {"unscreened_plasma_energy_of_free_electrons_eV": 3.28, "least_unscreened_plasma_energy_over_polarisations_eV": 3.02, "polarisation_of_plasmon_and_onset": "along c", "lowest_plasmon_eV": 12.6, "interband_onset_eV": null, "reflectance_percent": {"450 nm": 69, "550 nm": 69, "633 nm": 67, "650 nm": 66}, "permittivity_at_633_nm": {"ε1": 4.4, "ε2": 52}, "interband_ε2": {"0.5 eV": 84, "0.75 eV": 51, "1 eV": 42, "1.25 eV": 49, "1.5 eV": 50, "2 eV": 52, "3 eV": 22, "5 eV": 6.6}, "colour_CIELAB": {"L*": 86, "a*": -1, "b*": 0, "C*": 1}, "sunlight_absorbed_by_an_opaque_piece_percent": 34, "daylight_through_a_10_nm_film_percent": 8, "width_of_hyperbolic_range_eV": 0.0, "absorption_of_a_small_sphere_in_water_um2_per_um3": {"400 to 700 nm": 7.3, "700 to 1350 nm": 2.5}, "mean_interband_ε2_from_800_to_2500_nm": 52}, "structure": {"cell": {"a": 5.673, "c": 3.52}, "sites": [["Mo", "2a", 0, 0, 0], ["Ni", "8h", 0.1988, 0.4008, 0]], "relaxed_in": "r²SCAN", "starting_structure": "a measured one from the Crystallography Open Database"}, "ground_state": {"method": "r²SCAN", "program": "dft", "energy_above_hull_meV_per_atom": 6, "magnetic_order": "none"}, "notes_on_the_results": {"notes": ["The free electrons' plasma energy is 3.28 eV (3.0 across c and 3.7 along c). The plasmon is given for light polarised along c, where the crystal conducts best. That polarisation's ε₁ first rises through zero at 0.65 eV, but with an ε₂ of 67 that is too damped to count as a plasmon. The lowest zero that is sharp, or has little loss, is the plasmon at 12.60 eV.", "Up to 8 eV, the mean ε₂ of the transitions between bands has a local peak of 5.1 at 7.2 eV. For light polarised along c, the ε₂ of the transitions between bands is already over 1 at 0.3 eV, the lowest energy that is looked at, so no onset is given. A clear window, in which it stays under 1 just above the plasmon, is looked for only where the plasmon lies under 5 eV.", "The absorption of a small sphere of it in water has no strong, clear peak between 0.5 and 5 eV, but rises to 62 μm² per μm³ by 5 eV. The sphere's plasmon needs ε₁ near −3.5 and a small ε₂.", "From 0.42 eV to 0.64 eV, ε₁ is negative for one polarisation and positive for another. But to count as hyperbolic it has to be larger in size than ε₂ in both, and no such range is 0.05 eV wide. Within that stretch it comes nearest at 0.50 eV, where ε is 5.1 + 91i across c and −12 + 93i along c."]}, "run_times": {"this_property": ["r²SCAN single point with independent-particle optics (5 atoms, 1,215 k-points, 45 empty bands): 10 min on 4 vCPUs (AMD EPYC)."]}}